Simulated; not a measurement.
{"formula": "WSeS", "space_group": "P-3m1", "property": "Bader charges", "method": {"name": "r²SCAN+rVV10, with Bader's analysis of the density", "program": "our DFT code", "known_error": "In our tests on over 100 crystals, our DFT code's and VASP's mean charges of an element differed by 0.01 e in the median, and by about 0.3 e at most, in perchlorates, where our DFT code's match a calculation with all the electrons."}, "notes": ["A Bader charge is not an oxidation state: in a salt it's usually smaller, and in an alloy it also counts how the atoms share the space.", "Our own script averages the atoms' charges, and gives any maximum of the density on a bond between two like atoms of a non-metal or metalloid to those atoms.", "The values leave out spin–orbit coupling."], "caution": "The crystal's structure or ground state is in some doubt; see the notes after the results.", "structure": {"cell": {"a": 3.234, "c": 12.83}, "sites": [["W", "2d", "1/3", "2/3", 0.2402], ["Se", "2d", "1/3", "2/3", 0.6274], ["S", "2d", "1/3", "2/3", 0.879]], "relaxed_in": "r²SCAN+rVV10", "starting_structure": "a calculated one from the Materials Project"}, "values": {"mean_charges_e": {"W": 1.32, "Se": -0.57, "S": -0.74}, "mean_basin_volumes_Å3": {"W": 13.4, "Se": 23.2, "S": 21.5}}, "ground_state": {"method": "r²SCAN+rVV10", "program": "our DFT code", "energy_above_hull_meV_per_atom": 11, "magnetic_order": "none"}, "notes_on_the_results": {"notes": ["The remaining notes are on the crystal's structure and ground state.", "Only estimates put some other structures of this formula higher, so one may still be lower. They rest on stored DFT results in VASP's r²SCAN+rVV10, shifted by a fit to the scale of our DFT code's r²SCAN+rVV10. Only the shift depends on structures that a learned potential relaxed.", "At its size, the gap in r²SCAN+rVV10 is typically 20 to 40% too narrow, by our tests, and can be under half the real one."]}, "run_times": {"this_property": ["Our DFT code, r²SCAN+rVV10 single point with Bader charges (6 atoms, 432 k-points): 15 s on 4 vCPUs (AMD EPYC)."]}}